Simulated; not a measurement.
{"formula": "Ti3Au4In", "space_group": "P4/mmm", "property": "magnetic ground state among collinear orders", "method": {"name": "r²SCAN", "program": "dft", "known_error": "On metals with no moment on V to Ni or in an f shell in our tests, it told rightly whether a magnet has a net moment or is an antiferromagnet in 4 of 7, gave moments to 7 of 18 that have no magnetic order, and made weak magnets' moments several times too large. Its competing phases and elements may have used any of our builds. Put on one zero, their energies agreed within 0.13 meV per atom in nine of ten, but about one magnetic run in fifty ended in another state."}, "notes": ["The moments are spins alone, and a site's is that within a sphere whose radius is about 0.4 of its atom's shortest bond.", "A label such as Ti1 counts that element's sites, in the structure's order.", "The values with spin–orbit coupling rest on a further run, with no atom moved and the spins started along c. All the others leave it out.", "The polarisation is averaged over about 0.1 eV.", "r²SCAN can give a metal moments that are too large, or that the real one lacks, and can choose the wrong order."], "caution": "Some of these results are doubtful; see the notes after them.", "structure": {"cell": {"a": 4.296, "c": 7.639}, "sites": [["Ti", "1a", 0, 0, 0], ["Ti", "1b", 0, 0, 0.5], ["Ti", "1c", 0.5, 0.5, 0], ["Au", "4i", 0, 0.5, 0.2417], ["In", "1d", 0.5, 0.5, 0.5]], "relaxed_in": "r²SCAN", "starting_structure": "a calculated one from the Alexandria database"}, "values": {"magnetic_order": "ferromagnetic", "kind_of_order_is_decided_in_this_method": true, "net_moment_μB_per_formula_unit": 3.49, "magnetisation_T": 0.29, "site_moments_μB": {"Ti1": 1.12, "Ti2": 0.92, "Ti3": 0.65, "Au": 0.04}, "spin_polarisation_at_fermi_level_percent": 24, "with_spin_orbit": {"sizes_of_spin_moments_μB": {"Ti": {"from": 0.65, "to": 1.13}}, "net_spin_moment_μB_per_formula_unit": 3.54}, "without_it_on_the_same_k_points": {"sizes_of_spin_moments_μB": {"Ti": {"from": 0.66, "to": 1.16}}, "net_spin_moment_μB_per_formula_unit": 3.69}, "list_of_orders": [{"order": "parallel spins", "energy_meV_per_magnetic_atom": 0}, {"order": "spins opposed in none of the Ti1–Ti3 pairs at 3.04 Å, all of the Ti1–Ti2 pairs at 3.82 Å and none of the Ti1–Ti1 pairs at 4.30 Å", "energy_meV_per_magnetic_atom": 18.6}, {"order": "spins opposed in none of the Ti1–Ti3 pairs at 3.04 Å, half of the Ti1–Ti2 pairs at 3.82 Å and none of the Ti1–Ti1 pairs at 4.30 Å", "energy_meV_per_magnetic_atom": 19.6}]}, "ground_state": {"method": "r²SCAN", "program": "dft", "energy_above_hull_meV_per_atom": 62}, "notes_on_the_results": {"notes": ["By their coarse meshes of k-points, the list's energies can be several meV off.", "This is the lowest state found from 13 collinear starts. The list's distances and energies, per Ti, are from rougher runs with fewer k-points, on the structure relaxed from parallel spins. With the two compared states relaxed and with the full k-points, the best other state lies 19.7 meV per Ti higher. The list leaves out further states, from +31 up."]}}